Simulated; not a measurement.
{"formula": "CsLiCeTe3", "space_group": "P2_1/m", "property": "electric field gradients and quadrupole couplings", "method": {"name": "r²SCAN+rVV10", "program": "dft", "known_error": "In our tests on 74 crystals, 83 quadrupole couplings of various elements lay typically 10% from the measured ones, and within 25% four times in five, though small ones can be far off."}, "notes": ["The gradients are for atoms at rest. Vzz is the tensor's principal value of largest size. A coupling is the size of eQVzz/h, for the isotope's tabulated quadrupole moment Q (Stone, IAEA, INDC(NDS)-0833, 2021). A site's number counts its element's sites in the structure's order.", "Spin–orbit coupling is left out, which can move the gradients at and beside Ce and Te. In our tests it moved some heavy elements' by next to nothing, and Bi's in Bi₂Se₃ by over half.", "The remaining notes are on the crystal's structure and ground state.", "r²SCAN leaves the 4f electron of trivalent Ce at the Fermi level, which can make an insulator a metal. A partly filled 4f shell has several states in r²SCAN, and a calculation can end in one that is up to 0.1 eV per atom above the lowest.", "Without spin–orbit coupling, a narrow gap in r²SCAN+rVV10 of a compound of Sb, Te, Hg or Tl can be too wide as well as too narrow.", "With spin–orbit coupling a gap in r²SCAN+rVV10 is usually too narrow, so it needn't be nearer the real one than the gap without."], "caution": "Some of these results are doubtful; see the notes after them.", "structure": {"cell": {"a": 9.892, "b": 4.611, "c": 10.637, "beta": 108.97}, "sites": [["Cs", "2e", 0.2192, 0.25, 0.264], ["Li", "2e", 0.0799, 0.25, 0.5993], ["Ce", "2e", 0.6843, 0.25, 0.1507], ["Te", "2e", 0.1191, 0.25, 0.8728], ["Te", "2e", 0.5271, 0.25, 0.8446], ["Te", "2e", 0.7897, 0.25, 0.4482]], "relaxed_in": "r²SCAN+rVV10", "starting_structure": "a calculated one from the Alexandria database"}, "values": {"sites": {"Cs": {"Vzz_1e21_V_per_m2": -3.32, "asymmetry": 0.55, "isotope": "133Cs", "quadrupole_coupling_size_MHz": 0.276, "highest_NQR_line_MHz": 0.057}, "Li": {"Vzz_1e21_V_per_m2": -0.033, "asymmetry": 0.85, "Vzz_axis": "along b", "isotope": "7Li", "quadrupole_coupling_size_MHz": 0.032, "highest_NQR_line_MHz": 0.018}, "Ce": {"Vzz_1e21_V_per_m2": null}, "Te1": {"Vzz_1e21_V_per_m2": 1.7, "asymmetry": 0.0}, "Te2": {"Vzz_1e21_V_per_m2": 1.25, "asymmetry": 0.36}, "Te3": {"Vzz_1e21_V_per_m2": 3.65, "asymmetry": 0.32}}}, "ground_state": {"method": "r²SCAN+rVV10", "program": "dft", "energy_above_hull_meV_per_atom": 67, "magnetic_order": "none"}, "notes_on_the_results": {"notes": ["In 10²¹ V/m², Vzz comes out as +5.2 (asymmetry 0.47) at Ce. That isn't given as a value, since the f shell may be partly filled, and this calculation can't be relied on for which of its orbitals are filled.", "Where the asymmetry is near 1, Vzz's sign and axis say little.", "The remaining notes are on the crystal's structure and ground state.", "Its Ce comes out tetravalent, with no moment, which is doubtful in a compound without N, O, F or Cl: in our tests Ce was trivalent in all 30 such compounds that had a gap and a measured structure, though most of their formulas ask for that. So the real crystal, if it exists, may have moments on Ce, and then a narrower gap or none, whatever the method's usual error."]}, "run_times": {"this_property": ["r²SCAN+rVV10 single point with electric field gradients (12 atoms, 80 k-points): 37 s on 16 vCPUs (AMD EPYC)."]}}